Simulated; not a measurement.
{"film": "amorphous InGaZnO₄", "defect": "an oxygen vacancy", "method": "Plane-wave PAW DFT in VASP 6.6.1, with the potentials In_d, Ga_d_GW, Zn, O and H, at 450 eV, in a periodic amorphous cell of about 72 metal atoms, made self-consistent at the one k-point (¼, ¼, ¼). Each run begins with a rough one in PBEsol, which in a charged cell gives a BRMIX warning, as it starts from neutral atoms. Every run is a single point at a structure that r²SCAN relaxed in our DFT code, in a cell that a learned potential had quenched. A defect's structure is a minimum from a search about one site. It needn't be the lowest there, nor its charge the stable one. The cell has one defect for about 100 O, and a uniform background cancels any charge. Its O are matched to the perfect film's by the least movement, which also names any vacant site, and a distance from the defect is from the nearest of that site and its H. r²SCAN and LAK are meta-GGAs, and HSE06 is a screened hybrid. A hyperfine coupling, as ESR or ENDOR sees it, is between the cell's one unpaired electron and a nucleus, with the atoms at rest, scalar relativity and no spin–orbit coupling. It has an isotropic (Fermi contact) part and a dipolar one, and its principal values include both. The core's polarisation is included for O, and left out for the metals. The nuclear g-factors are 5.586 for ¹H, −0.758 for ¹⁷O, 1.231 for ¹¹⁵In, 1.344 for ⁶⁹Ga and 0.350 for ⁶⁷Zn, from PySCF's table. An atom's spin is that within its own sphere, so the atoms' spins add up to less than one, and H's small sphere holds only about 37% of a neutral H atom's. The spread is the share of the atoms over which the spin lies, by the participation ratio of their spins' sizes. The pattern's standard deviation is that in field of all the ESR lines together, resolved splittings included, from the couplings of all the cell's In, Ga and H, taken as those isotopes, over all directions, at a g of 2 and in a much greater field. It isn't one line's width, and where one nucleus gives most of it, ESR may see separate lines. In, Ga and Zn count as bonded to O within 2.65, 2.35 and 2.5 Å, and to H within 2.45, 2.2 and 2.25, and H to O within 1.3.", "film's_making": "The film is modelled by 8 cubic, periodic and stoichiometric cells of 168 atoms, with no surface and no hydrogen of their own. A learned potential cooled each from a melt, at 10 K/ps from 1,900 to 700 K, at no pressure. r²SCAN relaxed the cells to zero pressure, though a cube keeps a shear stress of about 1 GPa, and aged them: it put a vacancy (neutral, and +2) or a proton at each O, or a hydride beside each metal atom, relaxed, undid that and relaxed again, and kept any form that was over 0.04 eV lower with no O–O or metal–metal bond. A wider search can still find lower ones. A sputtered or ALD film isn't made so, and its structure may differ.", "known_errors": "Such a form is almost never the stable one, and many sites have none. Of about 2,100, 99% lay over the mean of the two neighbouring charges in HSE06, and a neutral H atom by 1.7 to 3.2 eV. In eight small radicals in r²SCAN, each element's largest principal values were on average within 3% of those of PySCF with all electrons. In another, whose spin lies in a p orbital of O, r²SCAN's isotropic part there was 50% too large, and HSE06's 4%. At a Zn with spin in its d shell, the core's term that is left out can exceed the isotropic coupling. In six defects' cells in r²SCAN, four k-points moved the largest isotropic coupling by at most 3%, though in three the gap closed, so a larger cell, which wasn't tried, might not hold the electron so. LAK's and HSE06's values are at r²SCAN's structure, and would differ at their own. No second code has repeated a film.", "lab_check": "Against the largest principal values at ten nuclei, of interstitial Zn in ZnSe, H in CaF₂, muonium in MgO and the radicals ZnH, GaO and InO, HSE06's median miss was 5%, with eight within 30%, which passes our bars of 15% and three quarters. r²SCAN's was 5%, and LAK's 6%. But the only Ga and In among them, in GaO and InO, were 46 and 68% too small in HSE06, 30 and 44% in r²SCAN, and 10 and 12% in LAK. We found no measured coupling of a vacancy, or in a film.", "series": "Hyperfine couplings: oxygen vacancies in amorphous InGaZnO₄", "cell": {"name": "cell 4, site 106", "atoms_with_no_defect": "In24 Ga24 Zn24 O96", "side_Å": 12.96, "film's_density_g/cm³": 5.84}, "charge": "+1", "metals_about_the_vacant_site_in_the_perfect_film": "GaZn3", "atoms_within_4_Å_of_the_defect_or_described_below,_by_their_numbers_in_this_cell,_xyz_in_Å": "the vacant site: 0.00 0.00 0.00; Ga 34: -0.28 1.39 0.82; Zn 60: -0.75 -1.39 1.16; O 103: -0.89 -2.47 -0.51; Zn 63: -1.27 -0.19 -2.38; O 164: -0.23 2.71 -0.43; Zn 67: 2.39 -1.14 0.81; O 107: 1.83 -2.00 -0.82; O 142: 0.90 -1.65 2.29; O 146: 0.97 2.09 2.03; O 110: 0.44 -0.64 -2.99; O 81: -2.54 -1.03 1.64; O 112: -1.64 1.94 2.00; O 128: -2.91 -1.01 -1.68; Ga 33: 0.64 -3.47 -0.76; Ga 41: 2.22 -1.28 -2.65; O 94: -1.76 1.64 -2.82; O 153: 2.65 2.59 -0.42; Ga 38: -0.65 2.95 -2.19; Ga 36: -3.08 0.70 2.10; O 162: 3.70 0.08 1.27; O 156: 3.27 0.23 -2.25; Ga 43: -2.49 -2.85 -1.28; In 23: 1.29 3.95 0.50", "electrons": "one more than O²⁻, OH⁻, H⁻ and H₂ need", "spin's_spread": {"r²SCAN": 0.036, "LAK": 0.036, "HSE06": 0.031}, "atom_with_the_most_spin_in_its_sphere": {"r²SCAN": "Ga 34", "LAK": "Ga 34", "HSE06": "Ga 34"}, "nuclei,_which_are_any_H_and_the_atoms_with_the_most_spin_or_contact_density": [{"nucleus": "⁶⁹Ga of atom 34", "neighbours": "O at 1.82, 1.88 and 1.88 Å; nearest metal Zn at 2.84 Å", "from_the_defect_Å": 1.64, "in_the_perfect_film": "O at 1.81, 1.81, 1.86 and 1.87 Å; nearest metal Ga at 2.85 Å", "moved_from_there_Å": 0.22, "spin_in_s,_p_and_d": {"r²SCAN": "0.102 0.127 0.002", "LAK": "0.107 0.125 0.001", "HSE06": "0.107 0.132 0.005"}, "isotropic_coupling_MHz": {"r²SCAN": 1940, "LAK": 2057, "HSE06": 2005}, "principal_values_MHz": {"r²SCAN": [1859, 1861, 2100], "LAK": [1972, 1974, 2225], "HSE06": [1920, 1922, 2172]}}, {"nucleus": "¹⁷O of atom 112", "neighbours_(and_how_many_O_each_metal_has)": "Ga at 1.88 Å (3 O), Ga at 1.90 Å (4 O), Ga at 1.98 Å (5 O), In at 2.63 Å (6 O)", "from_the_defect_Å": 3.23, "in_the_perfect_film": "Ga at 1.86 Å (4 O), Ga at 1.90 Å (4 O), Ga at 2.00 Å (5 O)", "moved_from_there_Å": 0.03, "spin_in_s,_p_and_d": {"r²SCAN": "0.003 0.058 0.000", "LAK": "0.003 0.059 0.000", "HSE06": "0.003 0.057 0.000"}, "isotropic_coupling_MHz": {"r²SCAN": -22.2, "LAK": -25.3, "HSE06": -21.3}, "principal_values_MHz": {"r²SCAN": [-10.2, -10.5, -45.7], "LAK": [-14.0, -14.1, -47.8], "HSE06": [-9.3, -9.8, -44.9]}}, {"nucleus": "¹⁷O of atom 164", "neighbours_(and_how_many_O_each_metal_has)": "Ga at 1.82 Å (3 O), Ga at 1.83 Å (4 O), In at 2.17 Å (6 O)", "from_the_defect_Å": 2.75, "in_the_perfect_film": "Ga at 1.81 Å (4 O), Ga at 1.82 Å (4 O), In at 2.15 Å (6 O)", "moved_from_there_Å": 0.28, "spin_in_s,_p_and_d": {"r²SCAN": "0.003 0.055 0.000", "LAK": "0.004 0.060 0.000", "HSE06": "0.004 0.053 0.000"}, "isotropic_coupling_MHz": {"r²SCAN": -28.8, "LAK": -31.4, "HSE06": -27.3}, "principal_values_MHz": {"r²SCAN": [-17.2, -17.6, -51.6], "LAK": [-19.8, -20.1, -54.5], "HSE06": [-16.0, -16.6, -49.3]}}, {"nucleus": "⁶⁷Zn of atom 60", "neighbours": "O at 1.88, 1.99 and 2.02 Å; nearest metal Ga at 2.84 Å", "from_the_defect_Å": 1.96, "in_the_perfect_film": "O at 1.89, 2.00, 2.02 and 2.06 Å; nearest metal Zn at 2.88 Å", "moved_from_there_Å": 0.12, "spin_in_s,_p_and_d": {"r²SCAN": "0.009 0.027 0.023", "LAK": "0.008 0.027 0.023", "HSE06": "0.012 0.029 0.019"}, "isotropic_coupling_MHz": {"r²SCAN": 38.2, "LAK": 30.2, "HSE06": 46.4}, "principal_values_MHz": {"r²SCAN": [28.5, 33.2, 53.0], "LAK": [20.2, 24.6, 45.8], "HSE06": [37.1, 40.9, 61.1]}}, {"nucleus": "⁶⁷Zn of atom 67", "neighbours": "O at 1.85, 1.92, 2.11 and 2.16 Å; nearest metal Ga at 2.82 Å", "from_the_defect_Å": 2.77, "in_the_perfect_film": "O at 1.90, 1.94, 2.09 and 2.25 Å; nearest metal Zn at 2.88 Å", "moved_from_there_Å": 0.7, "spin_in_s,_p_and_d": {"r²SCAN": "-0.001 0.000 0.003", "LAK": "-0.001 -0.001 0.004", "HSE06": "-0.001 0.000 0.002"}, "isotropic_coupling_MHz": {"r²SCAN": -5.2, "LAK": -5.9, "HSE06": -3.9}, "principal_values_MHz": {"r²SCAN": [-4.2, -5.3, -6.0], "LAK": [-4.9, -6.0, -6.8], "HSE06": [-3.0, -4.1, -4.6]}}, {"nucleus": "¹¹⁵In of atom 23", "neighbours": "O at 2.06, 2.13, 2.17, 2.19, 2.21 and 2.43 Å; nearest metal Ga at 3.02 Å", "from_the_defect_Å": 4.19, "in_the_perfect_film": "O at 2.04, 2.14, 2.15, 2.18, 2.22 and 2.45 Å; nearest metal Ga at 2.95 Å", "moved_from_there_Å": 0.13, "spin_in_s,_p_and_d": {"r²SCAN": "0.001 0.000 0.000", "LAK": "0.001 0.000 0.000", "HSE06": "0.001 0.000 0.000"}, "isotropic_coupling_MHz": {"r²SCAN": 24.4, "LAK": 18.3, "HSE06": 24.3}, "principal_values_MHz": {"r²SCAN": [23.0, 23.7, 26.5], "LAK": [17.0, 17.5, 20.5], "HSE06": [22.9, 23.6, 26.4]}}], "ESR_pattern's_standard_deviation_mT": {"whole": {"r²SCAN": 77.7, "LAK": 82.3, "HSE06": 80.3}, "without_the_nucleus_that_adds_most": {"r²SCAN": 3.6, "LAK": 2.9, "HSE06": 3.4}}, "run_times": ["r²SCAN single point with spin, and hyperfine couplings, in VASP (167 atoms): 1,816 s on 16 vCPUs (Intel Xeon).", "LAK single point with spin, and hyperfine couplings, in VASP (167 atoms): 2,033 s on 16 vCPUs (AMD EPYC).", "HSE06 single point with spin, and hyperfine couplings, in VASP (167 atoms): 5,069 s on 32 vCPUs (AMD EPYC)."]}